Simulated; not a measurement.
{"formula": "Ca3BiN", "space_group": "Pm-3m", "property": "point defect", "of": {"defect": "O on N's site"}, "method": {"name": "r²SCAN supercell at one k-point, searched from several starting structures in PBEsol, corrected for its size, and set against HSE06's band edges", "program": "VASP 6.6.1, with our DFT code for the band edges and the permittivity, and pydefect 0.10.1 for the correction", "known_error": "Twenty donors' levels were 0.15 eV from measured ones on average, but the seven deeper than 0.1 eV were 0.4 off and the worst 1.4; formation energies were 0.5 eV off for Schottky and Frenkel pairs, nearly all in halides, and a like calculation of neutral oxygen vacancies was 0.8 eV off."}, "notes": ["Charges from +1 to −1 were calculated, in a supercell of 50 atoms whose images lie 10.9 Å apart. There, at one mean-value k-point, away from Γ, VASP relaxed nine defect structures with PBEsol, and then, with r²SCAN, the best at each charge that the defect held. A relaxation stops, often at its first step in the second functional, once it is predicted to gain under 4 meV more in the first or 8 meV in the second, and that gain is counted. One that runs out of steps may have up to 50 meV left. The size correction (after Kumagai and Oba) uses a static permittivity of 24.", "Only the nearest neighbours are listed, so longer bonds may be left out.", "The remaining notes are on the crystal's structure and ground state.", "The ground state's two gaps alone don't show whether spin–orbit coupling has inverted the bands.", "Without spin–orbit coupling, the gap in r²SCAN of a compound of Pb, Bi or Po can be far wider than the real one, as it is in PbTe and Bi₂Te₃.", "With spin–orbit coupling a gap in r²SCAN is usually too narrow, unless the bands are inverted, so it needn't be nearer the real one than the gap without."], "caution": "Some of these results are doubtful; see the notes after them.", "structure": {"cell": {"a": 4.885}, "sites": [["Ca", "3c", 0, 0.5, 0.5], ["Bi", "1a", 0, 0, 0], ["N", "1b", 0.5, 0.5, 0.5]], "relaxed_in": "r²SCAN", "starting_structure": "a measured one from the Crystallography Open Database"}, "values": {"host_band_gap_eV": 1.05, "stable_charges": [1, 0], "transition_levels": [{"charges": "+1/0", "above_valence_band_eV": 1.04, "below_conduction_band_eV": 0.01, "kind": "shallow donor"}], "formation_energy_with_fermi_level_at_valence_band_top_eV": {"+1": -1.05, "0": -0.01}, "formation_energy_with_fermi_level_in_mid_gap_eV": -0.52, "growth_for_these_energies": {"favours_the_defect": "most", "chemical_potentials_from_elements_at_0_K_eV": {"O": -6.44, "N": -3.24}, "in_equilibrium_with": ["elemental Ca", "solid CaO from the Materials Project", "solid Ca₄Bi₂O from the Materials Project"]}}, "ground_state": {"method": "r²SCAN", "program": "our DFT code", "energy_above_hull_meV_per_atom": 0, "magnetic_order": "none"}, "notes_on_the_results": {"notes": ["Aligned by the mean electrostatic potential, HSE06's valence-band top lies 0.25 eV below r²SCAN's, and its conduction-band bottom 0.10 eV above r²SCAN's, whose gap is 0.70 eV with the supercell's settings. These values leave out spin–orbit coupling, which narrows the ground state's gap by 0.34 eV. Unless it is said below, a deep level stays put while those edges move, so its depth changes by that edge's shift.", "The level (+1/0) is shallow: no deeper state of its electron was found by a search that began in PBEsol, and a hydrogen-like model with a calculated band mass of 0.32 free-electron masses binds it by under 0.01 eV.", "At a charge of +1, it has 6 Ca at 2.47 to 2.51 Å, where N had 6 Ca at 2.44 Å.", "At a charge of −1 the extra electrons spread widely from each of the search's usual starting structures that settled in PBEsol, whose conduction band lies too low. So three distorted starting structures were relaxed again at a k-point where that band lies 0.39 eV higher. None gave a settled structure with those electrons localised in the gap. A DX centre isn't ruled out.", "N₂ and O₂ are taken as no richer than at 1000 K and 1 bar, and all else is at 0 K. With the Fermi level less than 1.05 eV above the valence-band top its energy is below zero, so it would form until it had pushed the Fermi level back. When neutral it costs about nothing, so it mixes freely with the host."]}, "run_times": {"this_property": ["Our DFT code, HSE06 single point (5 atoms, 128 k-points): 8 s on 16 vCPUs (AMD EPYC).", "Our DFT code, r²SCAN single point with band energies (5 atoms, 256 k-points, bands at 4 k-points): 8 s on 4 vCPUs (Intel Xeon).", "Our DFT code, r²SCAN DFPT Γ-point phonons, permittivity and Born charges with their ground state (5 atoms, 500 k-points, 2,916-point k-mesh for the density and further k-points of its own for the field's response): 59 s on 4 vCPUs (AMD EPYC 9R45).", "pydefect, finite-size charge corrections, 8 runs: 2 s each on 4 vCPUs, summing to 16 s.", "Its runs, timed or not, include those on the perfect crystal, and any on an element, but not those behind its hull of competing phases."]}}